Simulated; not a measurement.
{"material": "C2/m Al₂O₃(100) on Pnma SrRuO₃(010)", "what": "A dielectric film's permittivity, and the inverse capacitance of its ideal interface, calculated in r²SCAN+rVV10", "check_against_measurements": "The interface capacitance from this method failed its check against measurements, so it is only an ideal, abrupt interface's and shouldn't be taken for a real device's. On six measured capacitors it did worse than guessing, being about 60 m²/F too low for two of amorphous Al₂O₃, for which sapphire stood in, and from 7 too low to 9 too high for the others. The permittivities were far better than guessing, but also missed the bars that were set beforehand: the static one through a few crystals with soft modes, and the electronic one narrowly.", "cell": {"method": "Both lattices are from r²SCAN+rVV10 in VASP, and the electrode is strained to fit the film. This is the pair's smallest fit, whose faces needn't be those that would grow. The learned potential PET-MAD, with D3's dispersion, relaxed 32 placings and chose the endings and how the two lie. The potential has no spin, so it held the electrode rigid, with stand-ins for any Fe or Co. r²SCAN+rVV10 in our DFT code then relaxed the stack to 0.01 eV/Å, within any symmetry that it nearly had, and with the electrode's last 3 Å held where that potential left it. In DFT the electrode started as a ferromagnet. It wasn't searched for unstable modes, and nothing tests whether the two would react.", "film": {"bulk_lattice_lengths_A": [11.754, 2.903, 5.61], "atoms": 80, "thickness_between_outer_atoms_A": 21.1, "plane_at_the_interface_before_relaxing": "2 Al and 4 O"}, "electrode": {"bulk_lattice_lengths_A": [5.531, 7.848, 5.568], "atoms": 30, "thickness_between_outer_atoms_A": 9.9, "plane_at_the_interface_before_relaxing": "4 O and 2 Ru", "strain_in_the_plane": "+4.3% and +1.4%"}, "shortest_distance_across": "1.89 Å, from the electrode's O to the film's Al"}, "definitions": "The permittivity is along the film's normal. For a film of thickness t, 1/C per area is t/(ε ε₀) plus this one interface's inverse capacitance, and a capacitor's other interface adds its own. t counts from where the film would begin if all its atoms had the density of its middle, and each Å by which that plane is moved into the film adds 11.29/ε m²/F. A negative value only means that the film acts thinner than t. The added oxide thickness is the same quantity in Å of SiO₂. The electrode's imperfect screening is included. A small part of that, the Fermi level's rise within its bands, was worked out from its levels outside the program. Here t counts from 0.89 Å above the electrode's highest atom. Our DFT code's own output counts t from the input's dielectric_boundary, midway between the two sides, and lacks that small part, so it prints another value.", "with_relaxed_ions": {"method": "r²SCAN+rVV10, on 5×5 k-points with 0.15 eV of Gaussian smearing. A charged sheet over the film draws in 3×10¹² electrons per cm², and the values come from a straight line through the potential's change in the film. The ions relax in its field, at 0 K, with the film free along its normal and in shear but clamped in its plane. Constant forces cancel those that the first relaxation left.", "program": "Our DFT code (PAW, 500 eV)", "known_error": "The permittivity was a median of 4% from measurements at room temperature, on 39 crystals, but four of the five measured above 30 came out 18 to 110% too high. The inverse capacitance failed its check, and in trials on about 40 stacks a thicker film, a tighter relaxation or an electrode's finer k-mesh moved it by up to 0.8 m²/F, but for one that then fell into another structure.", "moment_of_the_cell_bohr_magnetons": 12.0, "errors_from_the_lines_bend_and_any_leak_alone": {"permittivity": 0.04, "inverse_capacitance_m2_per_F": 0.08}, "static_permittivity": 8.1, "inverse_interface_capacitance_m2_per_F": 2.0, "added_oxide_thickness_A": 0.7}, "with_frozen_ions": {"method": "r²SCAN+rVV10, on 5×5 k-points with 0.15 eV of Gaussian smearing. A charged sheet over the film draws in 3×10¹² electrons per cm², and the values come from a straight line through the potential's change in the film. The ions are frozen.", "program": "Our DFT code (PAW, 500 eV)", "known_error": "The permittivity was 5% too high on average, against 36 measured crystals. This inverse capacitance wasn't compared with measurements. A k-mesh twice as fine moved it by up to 0.3 m²/F on ten electrodes. VASP repeated it within 0.5 on five of the six stacks that had a value in both codes.", "moment_of_the_cell_bohr_magnetons": 12.0, "errors_from_the_lines_bend_and_any_leak_alone": {"permittivity": 0.02, "inverse_capacitance_m2_per_F": 0.2}, "electronic_permittivity": 3.02, "inverse_interface_capacitance_m2_per_F": 2.4, "added_oxide_thickness_A": 0.8}, "bulk_crystal": {"method": "The dielectric response of the film's bulk crystal in r²SCAN+rVV10, along the film's normal, at 0 K and in a fixed cell", "program": "our DFT code", "known_error": "Against measurements, the electronic value was 5% too high on average (41 crystals). The static one was a median of 5% off (43), but up to 60% too high where a mode is soft, and over three times too high in rutile.", "pressure_at_this_lattice_GPa": 0.7, "static_permittivity": 8.03, "electronic_permittivity": 3.01}, "structure": {"about": "As relaxed above. The first 80 atoms are the film's.", "cell_in_the_plane_A": [[0.0, 5.61], [-5.806, 0.0]], "symbols": "O O Al Al O O Al Al O O O O Al Al O O Al Al O O O O Al Al O O Al Al O O O O Al Al O O Al Al O O O O Al Al O O Al Al O O O O Al Al O O Al Al O O O O Al Al O O Al Al O O O O Al Al O O Al Al O O Sr Sr O O O O Ru Ru O O Sr Sr O O O O Ru Ru O O Sr Sr O O O O Ru Ru O O", "positions_A": "-1.55 1.20 38.70; -1.55 4.37 38.68; -3.00 5.59 38.45; -1.55 2.78 37.87; -3.00 2.76 36.85; -3.00 5.62 36.63; -1.55 5.58 35.66; -3.00 2.85 34.97; -1.55 4.02 34.89; -1.55 1.52 34.78; -3.00 2.69 33.02; -0.10 0.16 32.90; -1.55 1.35 32.85; -3.00 4.22 32.09; -1.55 4.17 31.10; -1.55 1.46 30.99; -3.00 1.41 30.01; -1.55 4.29 29.24; -3.00 5.47 29.20; -0.10 2.94 29.06; -1.55 4.12 27.31; -1.55 1.59 27.17; -3.00 2.77 27.14; -1.55 5.64 26.37; -3.01 5.59 25.38; -3.01 2.89 25.28; -1.55 2.84 24.29; -3.01 0.11 23.52; -1.55 1.29 23.49; -1.56 4.37 23.35; -3.01 5.55 21.59; -0.10 3.01 21.47; -1.55 4.19 21.43; -3.01 1.47 20.64; -1.55 1.43 19.65; -1.55 4.29 19.56; -5.91 4.37 18.60; -1.56 1.46 17.77; -5.89 2.83 17.64; -5.91 0.28 17.76; -4.45 1.20 38.70; -4.45 4.37 38.68; -5.91 5.59 38.45; -4.45 2.78 37.87; -5.91 2.76 36.85; -5.91 5.62 36.63; -4.45 5.58 35.66; -5.91 2.85 34.97; -4.45 4.02 34.89; -4.45 1.52 34.78; -5.91 2.69 33.02; -3.00 0.16 32.90; -4.46 1.35 32.85; -0.10 4.22 32.09; -4.46 4.17 31.10; -4.46 1.46 30.99; -0.10 1.41 30.01; -4.46 4.29 29.24; -0.10 5.47 29.20; -3.00 2.94 29.06; -4.46 4.12 27.31; -4.46 1.59 27.18; -0.10 2.77 27.14; -4.46 5.64 26.37; -0.10 5.59 25.38; -0.10 2.89 25.28; -4.46 2.84 24.29; -0.10 0.11 23.52; -4.46 1.29 23.48; -4.46 4.37 23.35; -0.10 5.54 21.59; -3.01 3.01 21.47; -4.46 4.19 21.43; -0.10 1.46 20.64; -4.46 1.44 19.65; -4.46 4.29 19.57; -3.01 4.18 18.60; -4.46 1.46 17.75; -3.01 2.64 17.79; -3.03 0.09 17.63; -3.01 2.99 6.00; -0.07 0.18 6.00; -2.67 0.04 6.00; -0.41 2.84 6.00; -4.61 4.43 7.68; -4.27 1.62 7.68; -0.09 2.86 7.90; -2.99 0.06 7.90; -1.37 1.30 8.12; -1.71 4.10 8.12; -2.98 2.76 9.88; -0.09 5.56 9.88; -3.33 0.02 9.84; -5.56 2.94 9.85; -1.67 4.14 11.66; -1.44 1.35 11.47; -3.01 0.05 11.77; -0.08 2.84 11.76; -4.32 1.58 11.90; -4.57 4.38 12.07; -2.98 2.84 13.80; -0.13 0.11 13.83; -2.73 0.28 13.67; -0.34 2.62 13.67; -4.44 4.27 15.33; -4.46 1.46 15.79; -0.12 2.93 15.58; -3.00 -0.01 15.57; -1.56 1.47 15.87; -1.54 4.27 15.46"}, "run_times": ["structure search with the learned potential PET-MAD and D3 (110 atoms): 293 s on 16 vCPUs (AMD EPYC).", "r²SCAN+rVV10 relaxation of the stack in our DFT code (110 atoms): 353 s on 32 vCPUs (AMD EPYC).", "r²SCAN+rVV10 gating of the stack with frozen ions in our DFT code (110 atoms): 862 s on 16 vCPUs (AMD EPYC).", "r²SCAN+rVV10 gating of the stack with relaxed ions in our DFT code (110 atoms): 1,707 s on 32 vCPUs (AMD EPYC).", "r²SCAN+rVV10 dielectric response of the bulk crystal in our DFT code (10 atoms): 61 s on 16 vCPUs (AMD EPYC)."]}